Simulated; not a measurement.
{"formula": "Gd2MoO6", "space_group": "C2/c", "property": "lattice thermal conductivity", "of": {"temperature_K": 600}, "method": {"name": "the phonons' Boltzmann equation with three-phonon, four-phonon and isotope scattering but none by spins, and wave-like tunnelling between branches, on forces from r²SCAN", "program": "The DFT code, phono3py 4.13 and FourPhonon 1.3, with our own scripts for the force constants", "known_error": "In our test of r²SCAN near 300 K on 7 crystals with such strongly damped phonons, it was typically a factor of 1.4 from the measured value, and mostly too low. None of those was a metal or a magnet, or held hydrogen."}, "notes": ["The crystal is taken as perfectly ordered, and any mixing of its elements on one kind of site, as in a solid solution, would usually lower the conductivity, and greatly if their masses differ widely.", "The conductivity is a mean over directions, for the perfect lattice as it is at 0 K, whether or not that survives to this temperature.", "The force constants were fitted to the forces in 70 randomly displaced supercells, with Born charges found by perturbation theory with PBEsol+U, on the crystal as relaxed in that.", "The forces are those of the antiferromagnetic state that was calculated, at 0 K. Heat that the spins carry is left out, and so is their scattering of phonons. That scattering would lower the lattice's part, above all where the spins are disordered. In our test at 300 K, MnF₂, MnO and MnTe, and NiO and Fe₂O₃ with a U, came out at 0.7 to 1.4 times their measured conductivities, but Cr₂O₃ at 3.4 times.", "The strongest bonds set the cubic forces' share, which says little of a loosely held atom.", "The carriers' medians are weighted by the heat that each mode carries, and that of the free path needn't be the product of the other two. These medians follow whichever modes still carry the heat, so more scattering can raise them.", "Branches are counted from the lowest at each wavevector.", "The phonons' mesh has 126 wavevectors, and a listed mode's share of the heat is that of all its equivalent wavevectors together. The modes nearest Γ also stand for the longer waves that the mesh misses, so their shares, and those of the lowest frequencies, depend on the mesh.", "Tunnelling between branches is in the conductivity, and is left out of the shares of the heat and of the medians. Tunnelling isn't calculated again for any figure in grains, with one isotope or without four-phonon scattering.", "The grains' walls are taken to scatter every phonon.", "The heat capacity and the diffusivity too are the vibrations' alone.", "Wavevectors q are in the reciprocal axes of the conventional cell.", "The remaining notes are on the crystal's structure and ground state.", "The gap in r²SCAN is typically 20 to 30% too narrow, by our tests.", "r²SCAN can choose the wrong magnetic order, or give one to a crystal that really has none."], "caution": "Some of these results are doubtful; see the notes after them.", "values": {"conductivity_W_per_m_K": 1.7, "conductivity_by_axis_W_per_m_K": {"a": 1.6, "b": 1.5, "c": 1.9}, "isotopically_pure_conductivity_W_per_m_K": 1.7, "conductivity_in_100_nm_grains_W_per_m_K": 1.5, "lattice_thermal_diffusivity_mm2_per_s": 0.58, "isochoric_heat_capacity_MJ_per_m3_K": 2.9, "heat_carriers": {"median_free_path_nm": 9.6, "median_speed_km_per_s": 2.5, "median_lifetime_ps": 3.6, "percent_of_heat_capacity_that_carries_half_the_heat": 0.57}, "frequency_below_which_heat_is_carried_cm-1": {"50%": 52, "90%": 291}, "percent_of_heat_by_frequency_cm-1": {"0 to 50": 44, "50 to 100": 35, "100 to 150": 6, "150 to 200": 3, "200 to 250": 2, "250 to 300": 1, "300 to 350": 2, "350 to 400": 1, "400 to 450": 1, "450 to 500": 1, "over 500": 5}, "percent_of_heat_by_branch": {"1": 21, "2": 26, "3": 20, "4": 4, "5": 3, "6": 1, "7 to 108": 25}, "modes_that_carry_the_most_heat": [{"branch": 3, "at": "q = (0, 0, 1/7)", "equivalent_wavevectors": 2, "frequency_cm-1": 52, "speed_km_per_s": 5.3, "lifetime_ps": 6.9, "percent_of_heat": 4.9}, {"branch": 3, "at": "q = (0, 1/3, 0)", "equivalent_wavevectors": 2, "frequency_cm-1": 51, "speed_km_per_s": 4.9, "lifetime_ps": 5.1, "percent_of_heat": 3.8}, {"branch": 3, "at": "q = (1/3, 0, 0)", "equivalent_wavevectors": 2, "frequency_cm-1": 38, "speed_km_per_s": 5.2, "lifetime_ps": 7.0, "percent_of_heat": 3.5}, {"branch": 2, "at": "q = (1/3, 1/3, 0)", "equivalent_wavevectors": 4, "frequency_cm-1": 36, "speed_km_per_s": 2.7, "lifetime_ps": 8.7, "percent_of_heat": 3.0}, {"branch": 2, "at": "q = (0, 1/3, 1/7)", "equivalent_wavevectors": 4, "frequency_cm-1": 41, "speed_km_per_s": 2.7, "lifetime_ps": 8.0, "percent_of_heat": 2.7}, {"branch": 2, "at": "q = (0, 0, 1/7)", "equivalent_wavevectors": 2, "frequency_cm-1": 27, "speed_km_per_s": 2.9, "lifetime_ps": 11, "percent_of_heat": 2.3}, {"branch": 1, "at": "q = (1/3, 0, 0)", "equivalent_wavevectors": 2, "frequency_cm-1": 17, "speed_km_per_s": 2.5, "lifetime_ps": 19, "percent_of_heat": 2.2}, {"branch": 1, "at": "q = (1/3, 1/3, 0)", "equivalent_wavevectors": 4, "frequency_cm-1": 31, "speed_km_per_s": 2.6, "lifetime_ps": 6.7, "percent_of_heat": 2.1}], "heat_capacity_weighted_anharmonic_linewidth_percent_of_frequency": 5.3, "cubic_forces_at_classical_thermal_displacements_percent_of_harmonic": 20, "four_phonon_percent_of_heat_carrying_phonons_scattering": 10, "tunnelling_percent_of_conductivity": 41}, "structure": {"cell": {"a": 16.542, "b": 11.184, "c": 5.421, "beta": 108.26}, "sites": [["Gd", "4e", 0, 0.1096, 0.25], ["Gd", "4e", 0, 0.6349, 0.25], ["Gd", "8f", 0.1689, 0.1166, 0.881], ["Mo", "8f", 0.1544, 0.3588, 0.4396], ["O", "8f", 0.073, 0.2367, 0.5862], ["O", "8f", 0.0808, 0.4668, 0.4848], ["O", "8f", 0.092, 0.0175, 0.0796], ["O", "8f", 0.1063, 0.2795, 0.1385], ["O", "8f", 0.2276, 0.2971, 0.736], ["O", "8f", 0.2337, 0.4469, 0.3619]], "relaxed_in": "r²SCAN", "starting_structure": "a calculated one from the Materials Project"}, "ground_state": {"method": "r²SCAN", "program": "dft", "energy_above_hull_meV_per_atom": 0, "magnetic_order": "antiferromagnetic", "kind_of_order_is_decided_in_this_method": false}, "notes_on_the_results": {"notes": ["The conductivity would be 7% higher without four-phonon scattering, and unchanged in the relaxation-time approximation.", "Our own correction for the longest sound waves, which phono3py's mesh samples poorly, gives 11% of the conductivity.", "At 600 K its phonons are strongly damped. Heat then also shifts their frequencies, which is left out, and can change the value by a third or more.", "A separate calculation of its harmonic spectrum, by frozen waves, found no imaginary mode at its own wavevectors.", "The remaining notes are on the crystal's structure and ground state.", "The magnetic order is undecided, since the lowest states are too close to rank with confidence."]}, "run_times": {"this_property": ["Drawing of randomly displaced supercells: 5 s on 4 vCPUs (AMD EPYC).", "r²SCAN single point, 74 runs (spin-polarised): from 26 s (108 atoms, 2 k-points) to 3.0 min (180 atoms, 4 k-points) on 16 vCPUs, summing to 92 min.", "PBEsol+U single point (36 atoms, 24 k-points, spin-polarised): 58 s on 4 vCPUs (AMD EPYC).", "PBEsol+U single point (36 atoms, 105 k-points, spin-polarised): 79 s on 16 vCPUs (AMD EPYC).", "PBEsol+U relaxation (36 atoms, 24 k-points, spin-polarised, 7 steps): 55 s on 16 vCPUs (AMD EPYC).", "PBEsol+U single point with band energies, 3 runs (36 atoms, 105 k-points, spin-polarised): from 85 s (bands at 9 k-points) to 2.0 min (bands at 76 k-points) on 16 vCPUs (AMD EPYC), summing to 5.0 min.", "PBEsol+U DFPT permittivity and Born charges with their ground state (36 atoms, 36 k-points, 288-point k-mesh for the field's response in a reduced basis, spin-polarised): 29 min on 32 vCPUs (Intel Xeon).", "phono3py and FourPhonon, phonon Boltzmann transport with three-phonon scattering and randomly sampled four-phonon processes, after a fit of force constants to given forces (36 atoms, 126 three-phonon q-points): 15 min on 16 vCPUs (AMD EPYC).", "Together these used 46 vCPU-hours."]}}